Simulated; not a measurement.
{"material": "amorphous SiO₂/largely crystalline HfO₂ with an oxide layer of 50% Dy and 50% Sm", "family": "dipole layers between amorphous silica and largely crystalline hafnia", "design": {"dopant": "Dy", "codopant": "Sm", "share": 50}, "added_cations_1e14_per_cm2": {"Dy": 3.63, "Sm": 3.63}, "method": "Learned potentials made this structure. NEP89 quenched the two films, and PET-MAD relaxed them, and then, with every mass set to 25 u, melted the middle of the stack at 5000 K, held it at 3200 K for 4.5 ps, cooled it to 1400 K in 9 ps and then to 100 K, and relaxed it. r²SCAN in our DFT code at 500 eV (PAW, Γ point, dipole correction) then relaxed it for up to 12 steps, towards 0.12 eV/Å. Atoms tagged 0 stayed where the potentials put them, and those tagged 2 moved as one body. The undoped stacks' and crystalline oxides' values were calculated beforehand in our DFT code, with the same PAW files. A threshold shift is the vacuum step of a blank, which is the same stack with a layer of HfO₂, less this stack's. The learned potential is poor for open 4f shells, so it melted Y in place of Dy, and only the DFT relaxation tells the two apart. There Dy is trivalent, with its 4f electrons held in the core, so their levels are left out of the gap. The learned potential is poor for open 4f shells, so it melted Y in place of Sm, and only the DFT relaxation tells the two apart. There Sm is trivalent, with its 4f electrons held in the core, so their levels are left out of the gap.", "check_against_measurements": "This method missed its check: for six elements, differences between mean shifts were 0.32 V off, where 0.25 was allowed and predicting no change gives 0.44. That supports a large change's direction, and not its size. The other quantities are unchecked. Measured with Dy alone, in other stacks: about −0.25 V from a 1 nm cap, of which an unknown share reached the interface (Van Elshocht et al., Journal of Vacuum Science and Technology B 27, 209, 2009). No measured shift was compared for Sm.", "limits": "There is no silicon channel, gate metal or fixed charge, and the layer was put at the interface by hand. The potentials have no explicit long-range electrostatics. PET-MAD's energies favour large dipoles more than r²SCAN's do, so it probably exaggerates differences between layers. The slab's free faces can set its gap. The melt's height is fixed by an assumed volume for each oxide, which the added thickness mostly repeats.", "note": "This is one small glass. Its step scatters from glass to glass by 0.6 to 1.2 V, depending on the layer, so only the mean of many is a prediction. A state's shares are as our DFT code divides it among the atoms, and another division would give other shares.", "caution": "Some of these results are doubtful; see the notes after them.", "zero_of_the_shifts": "The blank only adds HfO₂ to HfO₂, which should shift nothing, yet its vacuum step lies 0.26 ± 0.05 V from that of the stack with no layer, for an unknown cause. So the zero of these shifts is unsure by about that much, and those from the blank were mostly more negative than the measured ones.", "threshold_shift_of_all_cells_V": {"mean": -0.524, "standard_error": 0.077, "cells": 128, "mean_from_the_stack_with_no_layer": -0.259}, "r2SCAN": {"vacuum_step_hafnia_less_silica_eV": -1.613, "slab_gap_eV": 4.176, "highest_filled_state_shares": {"O": 0.96, "Si": 0.01, "Hf": 0.02, "Dy": 0.01, "Sm": 0.01}, "lowest_empty_state_shares": {"O": 0.39, "Si": 0.0, "Hf": 0.61, "Dy": 0.0, "Sm": 0.0}, "threshold_shift_V": 0.195, "largest_force_left_eV_per_angstrom": 0.184, "dopants": {"Dy": {"effective_coordination_number": 5.0, "oxygen_bond_angstrom": 2.267, "share_of_its_oxygens_on_Si": 0.62, "share_of_its_oxygens_on_Hf": 0.43}, "Sm": {"effective_coordination_number": 5.91, "oxygen_bond_angstrom": 2.335, "share_of_its_oxygens_on_Si": 0.6, "share_of_its_oxygens_on_Hf": 0.4}}, "Si_O_Si_bridges": 39, "oxygens_on_one_Si": 18, "O_O_bonds": 0}, "structure_from_the_learned_potentials": {"cell_angstrom": [10.5, 10.5, 29.0], "elements": "O O O O O O Si O O O O O Si Si O O Si O O Si O O Si Si O O O Si O Si Si O O O O O Si O O O Si O O Si Si Si O Si Si Si Si Si O O Si Si O O O O O Si O O Si O O O O O O O Hf O Hf Hf O Hf Hf Hf O Hf O O O O O O O Hf Hf O Hf Hf O O O O Hf O O O Hf O O O O Hf O O O O O Hf O O O Hf Hf Hf O Hf O O O Hf Hf O O O O O O O O O O Hf Hf O O O Hf O Dy Sm O O O O O O O O O O Sm Dy O O Dy Sm Dy Sm", "tags": "11011101000011110100001111110101011001101010001011111001111110011000000121112121222212212121211121221121211211122111211112222122112212222121112211111111111111111111", "positions_angstrom": [[6.921, 3.279, 11.409], [2.652, 10.166, 13.193], [5.738, 10.232, 6.228], [6.028, 6.958, 13.868], [5.044, 6.42, 16.161], [4.967, 2.311, 9.762], [6.43, 6.566, 7.457], [10.192, 6.245, 11.66], [1.25, 0.537, 7.341], [0.655, 1.933, 5.221], [3.642, 8.702, 6.666], [6.142, 5.999, 8.978], [3.598, 2.75, 16.83], [4.779, 6.302, 9.882], [10.05, 1.367, 9.044], [4.966, 6.936, 11.385], [0.728, 7.141, 7.858], [2.341, 2.034, 9.234], [9.621, 7.134, 5.311], [8.644, 1.46, 8.196], [10.139, 5.967, 7.615], [3.02, 0.403, 5.548], [5.275, 5.711, 14.678], [0.648, 2.718, 12.586], [8.694, 1.62, 16.217], [9.658, 2.905, 11.868], [9.678, 8.748, 11.252], [9.486, 6.044, 13.126], [0.461, 9.756, 5.116], [5.783, 7.833, 12.452], [0.999, 1.764, 8.378], [3.976, 4.96, 10.178], [2.16, 6.698, 7.205], [0.813, 7.393, 9.487], [2.427, 7.879, 14.513], [4.944, 6.432, 6.742], [1.363, 0.512, 5.725], [7.606, 2.442, 8.987], [0.334, 2.296, 14.093], [7.773, 0.113, 7.97], [3.761, 1.237, 9.42], [8.379, 9.39, 5.799], [5.232, 9.225, 12.98], [7.14, 9.61, 6.856], [4.124, 10.233, 6.606], [3.674, 7.267, 7.377], [3.503, 0.256, 10.689], [10.28, 2.947, 6.206], [0.344, 7.608, 11.023], [8.504, 8.662, 12.373], [2.921, 0.813, 12.115], [6.575, 2.169, 10.197], [8.395, 4.847, 13.024], [0.056, 8.493, 7.262], [9.87, 8.713, 5.809], [1.743, 8.843, 13.415], [1.504, 1.557, 11.806], [1.579, 8.082, 11.969], [3.946, 5.282, 13.825], [8.8, 7.499, 13.529], [1.693, 3.993, 12.568], [9.252, 5.818, 6.259], [8.962, 2.128, 6.744], [7.184, 8.077, 11.659], [8.192, 3.311, 12.514], [9.746, 4.379, 5.615], [3.961, 7.389, 8.972], [6.796, 8.162, 7.52], [7.65, 5.815, 6.664], [4.055, 0.388, 8.099], [0.745, 3.134, 7.521], [6.723, 0.73, 10.858], [5.226, 6.568, 22.354], [8.669, 4.178, 19.851], [5.449, 0.143, 18.273], [8.768, 5.696, 18.275], [5.225, 2.684, 23.827], [6.864, 8.132, 19.811], [3.476, 3.98, 23.457], [1.566, 0.15, 18.46], [1.726, 2.684, 23.83], [6.977, 9.231, 23.455], [10.476, 0.201, 22.069], [6.976, 2.73, 21.873], [2.952, 1.791, 18.023], [5.228, 7.936, 23.825], [5.226, 10.376, 23.879], [7.308, 9.673, 18.606], [3.474, 2.729, 21.872], [1.639, 5.637, 18.378], [3.476, 9.23, 23.455], [1.825, 6.203, 16.471], [6.974, 3.98, 23.457], [10.443, 2.954, 19.662], [0.331, 9.296, 14.089], [1.812, 4.084, 19.759], [3.476, 0.202, 22.066], [7.012, 1.646, 18.152], [8.724, 6.566, 22.355], [10.479, 7.981, 21.869], [1.787, 9.332, 20.039], [5.145, 1.554, 20.057], [10.476, 9.228, 23.456], [1.747, 1.563, 20.247], [3.477, 5.453, 22.068], [8.72, 7.073, 20.097], [3.732, 4.144, 17.811], [1.726, 6.566, 22.353], [3.534, 9.766, 18.3], [1.74, 6.795, 20.19], [8.694, 6.516, 16.451], [8.726, 7.935, 23.826], [8.726, 10.377, 23.884], [7.03, 2.966, 19.718], [0.07, 1.611, 18.158], [6.18, 4.427, 14.848], [10.477, 2.728, 21.875], [8.786, 0.468, 17.858], [0.113, 8.15, 19.844], [3.456, 2.88, 19.768], [3.544, 6.908, 18.322], [5.227, 1.317, 22.355], [3.477, 7.979, 21.87], [1.726, 5.126, 23.88], [5.226, 5.126, 23.882], [5.243, 5.579, 18.386], [1.726, 1.316, 22.357], [8.727, 2.686, 23.83], [6.815, 6.955, 18.186], [5.239, 4.129, 19.844], [8.722, 5.126, 23.883], [6.974, 5.452, 22.068], [0.045, 6.984, 18.231], [6.98, 7.981, 21.87], [1.726, 7.935, 23.824], [6.978, 0.204, 22.067], [1.727, 10.376, 23.883], [3.52, 8.296, 19.817], [10.475, 3.98, 23.459], [5.259, 9.356, 19.968], [5.253, 6.789, 20.202], [8.864, 9.474, 16.285], [8.728, 1.318, 22.358], [10.474, 5.452, 22.069], [3.838, 3.986, 12.007], [9.546, 0.61, 14.529], [8.728, 1.635, 20.16], [1.442, 9.322, 16.921], [4.104, 1.829, 12.632], [10.087, 9.77, 18.914], [10.43, 4.466, 18.107], [7.721, 2.249, 13.682], [2.678, 3.111, 15.623], [5.012, 1.991, 16.576], [0.034, 5.889, 14.324], [6.993, 4.386, 17.89], [1.914, 4.883, 14.702], [7.132, 8.009, 16.062], [8.145, 10.013, 13.182], [5.476, 9.404, 16.626], [6.158, 0.629, 12.839], [0.082, 7.77, 15.868], [3.433, 8.264, 16.422], [6.99, 2.931, 16.102]]}, "structure_after_r2SCAN": {"cell_angstrom": [10.5, 10.5, 29.0], "elements": "O O O O O O Si O O O O O Si Si O O Si O O Si O O Si Si O O O Si O Si Si O O O O O Si O O O Si O O Si Si Si O Si Si Si Si Si O O Si Si O O O O O Si O O Si O O O O O O O Hf O Hf Hf O Hf Hf Hf O Hf O O O O O O O Hf Hf O Hf Hf O O O O Hf O O O Hf O O O O Hf O O O O O Hf O O O Hf Hf Hf O Hf O O O Hf Hf O O O O O O O O O O Hf Hf O O O Hf O Dy Sm O O O O O O O O O O Sm Dy O O Dy Sm Dy Sm", "tags": "11011101000011110100001111110101011001101010001011111001111110011000000121112121222212212121211121221121211211122111211112222122112212222121112211111111111111111111", "positions_angstrom": [[6.909, 3.125, 11.425], [2.858, 9.872, 13.134], [5.738, 10.232, 6.228], [6.107, 6.521, 13.773], [5.276, 5.851, 16.046], [4.928, 2.218, 9.855], [6.43, 6.566, 7.457], [10.236, 6.046, 11.54], [1.25, 0.537, 7.341], [0.655, 1.933, 5.221], [3.642, 8.702, 6.666], [6.142, 5.999, 8.978], [3.933, 2.066, 16.62], [4.731, 6.205, 9.8], [10.048, 1.367, 9.036], [4.96, 6.629, 11.372], [0.728, 7.141, 7.858], [2.313, 1.992, 9.297], [9.621, 7.134, 5.311], [8.644, 1.46, 8.196], [10.139, 5.967, 7.615], [3.02, 0.403, 5.548], [5.384, 5.205, 14.528], [0.68, 2.542, 12.336], [9.009, 1.099, 16.049], [9.672, 2.643, 11.664], [9.759, 8.551, 11.319], [9.627, 5.762, 13.027], [0.461, 9.756, 5.116], [5.866, 7.467, 12.416], [0.999, 1.764, 8.378], [3.912, 4.854, 9.913], [2.16, 6.698, 7.205], [0.85, 7.354, 9.462], [2.676, 7.552, 14.399], [4.944, 6.432, 6.742], [1.363, 0.512, 5.725], [7.567, 2.372, 9.021], [0.386, 2.441, 13.925], [7.773, 0.113, 7.97], [3.718, 1.156, 9.442], [8.379, 9.39, 5.799], [5.381, 8.881, 12.949], [7.14, 9.61, 6.856], [4.124, 10.233, 6.606], [3.674, 7.267, 7.377], [3.438, 0.083, 10.616], [10.28, 2.947, 6.206], [0.424, 7.434, 11.005], [8.549, 8.35, 12.378], [2.926, 0.575, 12.091], [6.555, 2.017, 10.226], [8.53, 4.574, 12.959], [0.056, 8.493, 7.262], [9.87, 8.713, 5.809], [1.974, 8.524, 13.343], [1.376, 1.111, 11.915], [1.725, 7.816, 11.888], [4.02, 4.83, 13.719], [8.902, 7.185, 13.54], [1.823, 3.678, 12.153], [9.252, 5.818, 6.259], [8.962, 2.128, 6.744], [7.283, 7.68, 11.635], [8.255, 3.068, 12.423], [9.746, 4.379, 5.615], [3.961, 7.389, 8.972], [6.796, 8.162, 7.52], [7.65, 5.815, 6.664], [4.055, 0.388, 8.099], [0.745, 3.134, 7.521], [6.686, 0.575, 10.88], [5.51, 6.014, 22.185], [8.964, 3.624, 19.702], [5.731, -0.437, 18.136], [9.026, 5.157, 18.141], [5.51, 2.13, 23.659], [7.136, 7.581, 19.647], [3.76, 3.426, 23.289], [1.868, -0.396, 18.337], [2.01, 2.131, 23.661], [7.261, 8.677, 23.286], [10.76, -0.353, 21.9], [7.26, 2.176, 21.704], [3.368, 1.155, 17.898], [5.513, 7.382, 23.656], [5.51, 9.822, 23.711], [7.594, 9.182, 18.557], [3.758, 2.175, 21.704], [1.867, 5.126, 18.206], [3.76, 8.677, 23.286], [2.091, 5.628, 16.302], [7.258, 3.426, 23.288], [10.746, 2.392, 19.477], [0.553, 8.964, 13.997], [2.16, 3.528, 19.482], [3.76, -0.352, 21.897], [7.268, 1.113, 17.974], [9.008, 6.012, 22.186], [10.764, 7.427, 21.7], [2.069, 8.771, 19.897], [5.456, 0.997, 19.92], [10.76, 8.674, 23.288], [2.022, 1.031, 20.08], [3.761, 4.899, 21.899], [8.993, 6.525, 19.942], [4.226, 3.452, 17.534], [2.01, 6.012, 22.184], [3.823, 9.163, 18.153], [1.991, 6.244, 20.031], [8.926, 5.874, 16.288], [9.011, 7.381, 23.657], [9.01, 9.823, 23.716], [7.32, 2.414, 19.558], [0.376, 1.068, 17.977], [6.299, 3.918, 14.572], [10.761, 2.174, 21.706], [9.059, -0.102, 17.687], [0.382, 7.62, 19.687], [3.798, 2.326, 19.591], [3.787, 6.304, 18.173], [5.511, 0.763, 22.186], [3.761, 7.426, 21.702], [2.01, 4.572, 23.712], [5.51, 4.572, 23.713], [5.517, 5.027, 18.213], [2.01, 0.762, 22.188], [9.012, 2.132, 23.661], [7.082, 6.427, 18.01], [5.511, 3.587, 19.71], [9.006, 4.572, 23.715], [7.259, 4.898, 21.899], [0.288, 6.456, 18.07], [7.264, 7.427, 21.701], [2.01, 7.381, 23.655], [7.263, -0.35, 21.898], [2.011, 9.822, 23.714], [3.797, 7.718, 19.655], [10.759, 3.426, 23.29], [5.525, 8.785, 19.826], [5.529, 6.234, 20.037], [9.043, 8.894, 16.228], [9.012, 0.764, 22.189], [10.758, 4.899, 21.901], [3.965, 3.804, 11.731], [9.85, 0.379, 14.211], [9.02, 1.09, 19.984], [1.742, 8.786, 16.822], [4.077, 1.635, 12.543], [10.369, 9.25, 18.781], [10.688, 3.916, 17.937], [7.903, 1.918, 13.537], [2.852, 2.324, 15.516], [5.307, 1.284, 16.225], [0.275, 5.563, 14.101], [7.278, 3.861, 17.788], [1.964, 4.136, 14.597], [7.394, 7.408, 15.848], [8.155, 9.694, 13.17], [5.78, 8.785, 16.534], [6.155, 0.352, 12.88], [0.318, 7.314, 15.724], [3.721, 7.714, 16.291], [7.252, 2.465, 15.928]]}, "notes_on_the_results": {"known_limit": "Where our DFT code holds a lanthanide's 4f shell in the core, it uses pslibrary's PAW files with an added f projector. That projector was set by agreement with VASP, so a repeat in VASP isn't wholly independent. "}, "run_times": ["melt and quench of 2 cells with the learned potential PET-MAD, 64 runs (164 atoms): 3,714 to 6,602 s each on 4 vCPUs (AMD EPYC).", "r²SCAN relaxation in our DFT code, 128 runs (164 atoms): 125 to 1,239 s each on 16 vCPUs (AMD EPYC, Intel Xeon).", "HSE06 single point in our DFT code, 4 runs (164 atoms): 522 to 854 s each on 16 vCPUs (AMD EPYC, Intel Xeon)."]}